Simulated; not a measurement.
{"formula": "Ca6Al2NF", "space_group": "Fm-3m", "property": "orbital make-up of the electronic states", "method": {"name": "r²SCAN, with Löwdin's projections of the states", "program": "our DFT code", "known_error": "In our tests on 61 crystals, our DFT code and VASP agreed within 0.05 eV on a centre and 1 point on a share nine times in ten, but another choice of orbitals often changes a share by 10 to 60% of itself, and typically moves a centre by 0.1 eV, or by 0.3 for an early metal's d and 0.7 for a metal's p."}, "notes": ["Our DFT code projects the states on free atoms' orbitals, made orthogonal by Löwdin's method, and our own script averages over energy, so counts and shares are approximate.", "A shell's centre is the mean energy of the middle 80% of its filled states, over all its element's atoms, and its marks are the means around their 10% and 90% points. Its count includes its share of the bonds, so a formally empty shell has one too.", "What a shell has below the lowest energy that is counted, as in the 2s bands of N, O and F, is left out, so its count can be short.", "Energies are from the Fermi level, and states are counted down to −12 eV. A shell may have gaps between its marks, so its centre is a mean and needn't be a level. Weight in a distant band can pull a mark far out, and the centre too.", "Densities of states are of both spins, and are converged to about 5%, except beside narrow peaks and in dips. Those at the Fermi level are averaged over about 0.1 eV, so beside a steep edge they take in its tail.", "The rest of the states lies in shells that aren't named, such as most elements' outer s, or in no orbital, as between the atoms. Most metals' empty p shells aren't projected on, so their neighbours' counts and shares take in part of that weight.", "The empty d shell of Ca is projected on for the shares, and not for the counts.", "The d shell of Ca is wide enough to take in part of the neighbours' states, so its weight at the Fermi level can be too high.", "The remaining notes are on the crystal's structure and ground state.", "r²SCAN can give a metal moments that are too large, or that the real one lacks, and can choose the wrong order."], "caution": "The crystal's structure or ground state is in some doubt; see the notes after the results.", "structure": {"cell": {"a": 9.806}, "sites": [["Ca", "24e", 0.2409, 0, 0], ["Al", "8c", 0.25, 0.25, 0.25], ["N", "4a", 0, 0, 0], ["F", "4b", 0.5, 0.5, 0.5]], "relaxed_in": "r²SCAN", "starting_structure": "a calculated one from the Alexandria database"}, "values": {"filled_shells": {"Al 3p": {"electrons_per_atom": 3.5, "centre_eV": -0.87, "lower_mark_eV": -2.0, "upper_mark_eV": -0.2}, "N 2p": {"electrons_per_atom": 4.9, "centre_eV": -2.67, "lower_mark_eV": -2.8, "upper_mark_eV": -1.7}, "F 2p": {"electrons_per_atom": 5.8, "centre_eV": -8.11, "lower_mark_eV": -8.2, "upper_mark_eV": -8.1}}, "states_at_the_fermi_level_per_eV_per_atom": 0.66, "mean_states_per_eV_per_atom_in_ranges_from_the_fermi_level": {"−1.5 to 0 eV": 0.58, "−0.3 to 0 eV": 0.61, "0 to 0.3 eV": 0.54, "0 to 1.5 eV": 0.2}, "shares_at_the_fermi_level_percent": {"Al 3p": 48, "Ca 3d": 46, "the rest": 5}, "states_at_the_fermi_level_per_eV_per_atom_of_its_element": {"Ca 3d": 0.51, "Al 3p": 1.59, "N 2p": 0.018, "F 2p": 0.006}}, "ground_state": {"method": "r²SCAN", "program": "our DFT code", "energy_above_hull_meV_per_atom": 1, "magnetic_order": "ferromagnetic", "kind_of_order_is_decided_in_this_method": false}, "notes_on_the_results": {"notes": ["Within 1.5 eV of the Fermi level the density of states, per eV and atom and averaged over about 0.1 eV, is highest (0.68) at −0.95 eV. It stays above half of that from −1.53 to +0.28 eV, which reaches beyond those 1.5 eV. Within 1.5 eV of the Fermi level it is lowest (0.022) at +0.75 eV.", "The remaining notes are on the crystal's structure and ground state.", "The magnetic order is undecided, since a rougher run with opposed spins, which are slight within the atomic spheres, ended near or below parallel spins and wasn't followed up."]}, "run_times": {"this_property": ["Our DFT code, r²SCAN single point with density of states, 2 runs (10 atoms, 7×7×7 k-mesh, 12×12×12 k-mesh for the density of states, spin-polarised): 22 s each on 16 vCPUs (AMD EPYC).", "Of these, the runs added for the analysis of the shells (methods run: r²SCAN) used 5.9 vCPU-minutes.", "Of these, the runs added for the analysis of the Fermi level (methods run: r²SCAN) used 5.9 vCPU-minutes.", "A calculation may also rest on runs that weren't added for it."]}}